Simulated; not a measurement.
{"subject": "Segregation of Mg to the coincidence interface of Ir(111) with Si-terminated 3C-SiC(111)", "series": ["Guests at the coincidence interface of Ir(111) with Si-terminated 3C-SiC(111), in which the guest changes", "Mg at the interfaces of Ir (fcc), in which the other material or the faces that meet changes"], "method": "Plane-wave PAW r²SCAN, at a cutoff of 570 eV, with no spin–orbit coupling, zero-point energy or entropy. The periodic cell has 144 sites and one guest for every 0.77 nm² of the interface, 9.4 Å from its images. Its size is fixed, and its second interface, whose atoms are held, is 13.2 Å away across the Ir. The learned potential PET-MAD proposed forms at the interface from 19 starts. r²SCAN relaxed 4 of those forms, mostly the likeliest to be lowest. The perfect crystal, in a cell of 108 sites, was searched likewise. The starts had the guest both on sites and in holes, and an atom that it replaces goes to the perfect crystal. A guest beside a vacancy wasn't tried, and a large one may lie lower there. Nor was it tried on the sites of the SiC or inside that, where it may lie lower. Relaxations ran to 0.015 eV/Å, looser than the program's default, on 6 k-points with a Gaussian smearing of 0.25 eV. Each energy is a single point on 31 k-points, at a smearing of 0.15 eV, with a search for lower electronic states, extrapolated to no smearing. In those the program solves a few k-points and interpolates to the rest, which isn't its default, and the search's trials take a coarser mesh. The other cells' meshes are about as dense. The other methods are such single points on r²SCAN's lowest structures, scaled to their own volume of Ir: PBEsol (390 eV, lengths × 0.9959) and RPBE (390 eV, lengths × 1.011). Neighbours are an element's atoms up to 1.25 times as far as its nearest. A segregation energy is a form's energy less that of the guest's lowest form in the perfect crystal, so a negative one means that the interface binds it. Whether the guest would dissolve or precipitate isn't tested.", "known_errors": "In our tests on 6 cases at interfaces, twice the area moved the lowest segregation energy by 0.04 eV on average (8% of the mean size, and at most 0.11 eV), and the change in the work of separation by 0.07 eV on average (8% of the mean size, and at most 0.18 eV). Harder searches on other potentials found a form over 0.05 eV lower, in the bulk or at the interface, in none of 20 random cases, and on the faces in 4 of 20. None of those tests had a compound wire or SiO2. ", "lab_check": "Too few measurements could be compared to pass or fail our segregation energies at interfaces. Against the only one, a loosely measured enthalpy at Al's interface with Al₂O₃, r²SCAN bound the guest too weakly, by 57% of the measured size.", "clean_interface": {"method": "r²SCAN", "surface_cells_of_wire_and_partner": [4, 3], "angle_between_their_shortest_lattice_vectors_deg": 30.0, "wire_strain_percent": 0, "partner_principal_strains_percent": [1.9, 1.9], "wire_thickness_A": 13.2, "partner_thickness_A": 10.3, "wire_atoms_in_a_full_layer": 12, "wire_atoms_added_at_the_interface": 0, "wires_outer_layers": [{"atoms": 12, "spacing_from_the_partners_first_layer_A": 2.29}], "pairs_across_the_interface": {"Ir-C": {"shortest_A": 2.82}, "Ir-Si": {"shortest_A": 2.41, "within_3.02_A": {"pairs_per_nm2": 23.4, "mean_A": 2.69}}}, "work_of_separation_J_m2": 4.42, "work_of_parting_one_layer_within_the_wire_J_m2": 4.22, "found_by": "learned potentials' searches over translations and the number of the wire's atoms, with the lowest forms relaxed in r²SCAN. The orientation and termination were chosen, and the interface was kept sharp."}, "in_the_perfect_crystal": [{"form": "in place of Ir", "r²SCAN": {"site_without_the_guest": {"neighbours": "12 Ir at a mean 2.72 Å", "Voronoi_volume_A3": 14.2}, "guest_to_neighbours_A": {"Ir": [2.73, 2.73, 2.73, 2.73, 2.73, 2.73, 2.73, 2.73, 2.73, 2.73, 2.73, 2.73]}, "guest_Voronoi_volume_A3": 14.4, "largest_move_of_the_host_A": 0.02, "guest_Bader_charge_e": 1.64}}], "at_the_interface": [{"form": "in place of Ir, 1.1 Å from the plane (the roomiest site)", "such_places_per_nm2": 3.91, "r²SCAN": {"site_without_the_guest": {"neighbours": "9 Ir at a mean 2.71 Å, 1 C at a mean 2.82 Å and 3 Si at a mean 2.97 Å", "Voronoi_volume_A3": 14.8}, "guest_to_neighbours_A": {"C": [2.58], "Ir": [2.67, 2.67, 2.67, 2.82, 2.82, 2.82, 2.88, 2.88, 2.89], "Si": [2.82, 2.82, 2.82]}, "guest_Voronoi_volume_A3": 15.0, "largest_move_of_the_host_A": 0.04, "guest_Bader_charge_e": 1.65, "segregation_energy_eV": -0.62}}, {"form": "in place of Ir, 3.4 Å from the plane (the tightest site)", "such_places_per_nm2": 11.72, "r²SCAN": {"site_without_the_guest": {"neighbours": "12 Ir at a mean 2.71 Å", "Voronoi_volume_A3": 14.2}, "guest_to_neighbours_A": {"Ir": [2.69, 2.7, 2.71, 2.72, 2.72, 2.73, 2.73, 2.73, 2.74, 2.74, 2.74, 2.75]}, "guest_Voronoi_volume_A3": 14.3, "largest_move_of_the_host_A": 0.04, "guest_Bader_charge_e": 1.65, "segregation_energy_eV": 0.0}}, {"form": "in place of Ir, 3.4 Å from the plane", "such_places_per_nm2": 3.91, "r²SCAN": {"site_without_the_guest": {"neighbours": "12 Ir at a mean 2.72 Å", "Voronoi_volume_A3": 14.2}, "guest_to_neighbours_A": {"Ir": [2.71, 2.72, 2.72, 2.72, 2.72, 2.72, 2.72, 2.72, 2.72, 2.75, 2.75, 2.75]}, "guest_Voronoi_volume_A3": 14.4, "largest_move_of_the_host_A": 0.03, "guest_Bader_charge_e": 1.64, "segregation_energy_eV": 0.11}}, {"form": "in place of Ir, 1.1 Å from the plane", "such_places_per_nm2": 11.72, "r²SCAN": {"site_without_the_guest": {"neighbours": "1 Si at a mean 2.41 Å and 9 Ir at a mean 2.72 Å", "Voronoi_volume_A3": 14.8}, "guest_to_neighbours_A": {"Ir": [2.6, 2.67, 2.68, 2.69, 2.7, 2.72, 2.74, 2.83, 2.84], "Si": [2.7, 3.2, 3.21], "C": [3.34, 3.34, 3.78]}, "guest_Voronoi_volume_A3": 15.2, "largest_move_of_the_host_A": 0.36, "guest_Bader_charge_e": 1.63, "segregation_energy_eV": 0.6}}], "lowest_form": {"segregation_energy_eV": {"r²SCAN": -0.62, "PBEsol": -0.65, "RPBE": -0.58}, "agreement": "The methods agree on the sign. In r²SCAN, PBEsol and RPBE the interface binds the guest. They span 0.07 eV, or 11% of the largest."}, "cohesion": {"method": "The cell is parted between its two materials by 13 Å of vacuum, with a dipole correction, and relaxed. The change in the work of separation is the guest's energy on the faces less that in its lowest form at the interface (Rice and Wang's measure), so a positive one strengthens it and a negative one embrittles it. This is ideal brittle parting, with no plasticity, and it matters only as far as the guest gathers there. r²SCAN relaxed 3 of the potential's forms on the faces. The two materials stay joined at the cell's second interface.", "lab_check": "This sort missed its lab check, of the sign of a guest's effect on adhesion. With the guest in the lowest form that counted on either face, r²SCAN (in some cases r²SCAN+rVV10) had the right sign in 12 of 13 cases where it lowers a measured adhesion, and in 6 of 11 where it raises one (3 of 11 before we found values on oxides' faces unsound, and stopped counting them). With the guest kept on the wire's face those were 9 of 13 and 9 of 11. Most of the measurements are loose, and a bare face can be far more reactive than a real one.", "doubts": ["Some of these results are doubtful; see the notes after them."], "with_the_guest_on_the_face_of_the_wire": {"form": "in place of Ir, 0.5 Å beyond the outermost plane of the face of Ir", "r²SCAN": {"site_without_the_guest": {"neighbours": "9 Ir at a mean 2.71 Å"}, "guest_off_that_site_A": 0.51, "guest_to_neighbours_A": {"Ir": [2.8, 2.8, 2.8, 2.8, 2.81, 2.81, 3.07, 3.07, 3.07]}, "largest_move_of_the_host_A": 0.04, "guest_Bader_charge_e": 1.6, "change_in_work_function_eV": -0.28, "segregation_energy_eV": -0.68}, "change_in_work_of_separation_eV_per_guest": {"r²SCAN": -0.06, "PBEsol": -0.17, "RPBE": -0.04}}, "with_the_guest_on_the_face_of_the_other_material": {"form": "added, 2.0 Å beyond the outermost plane of the face of SiC", "r²SCAN": {"guest_to_neighbours_A": {"Si": [2.59, 2.6, 2.6], "C": [2.69]}, "largest_move_of_the_host_A": 0.32, "guest_Bader_charge_e": 1.3, "change_in_work_function_eV": -0.88}}, "notes_on_the_results": {"doubts": ["In r²SCAN, PBEsol and RPBE, on the faces, the cell without the guest is magnetic, and the guest can change its moments.", "The clean Ir parts more easily within itself, so this isn't where the joint would break, and its own atoms may also gain by staying on the other face."]}}, "structure": {"about": "The lowest form at the interface, relaxed in r²SCAN, in Å, from the guest outwards. The interface is normal to z.", "cell": [[8.156, 4.709, 0.0], [-8.156, 4.709, 0.0], [0.0, 0.0, 23.485]], "atoms": "Mg 0.00 0.00 0.00; C 0.00 0.00 2.58; Ir 2.66 -0.01 -0.22; Ir -1.32 2.30 -0.22; Ir -1.34 -2.30 -0.23; Ir 1.39 2.43 -0.24; Ir -2.81 -0.01 -0.24; Ir 1.41 -2.43 -0.24; Si 1.91 -0.01 2.07; Si -0.95 1.66 2.07; Si -0.96 -1.66 2.07; Ir 1.35 0.78 -2.43; Ir -1.35 0.78 -2.43; Ir 0.00 -1.56 -2.43; Ir 2.71 -1.56 -2.43; Ir -2.71 -1.57 -2.43; Ir 0.00 3.13 -2.43; Si 1.77 3.07 2.07; Si 1.77 -3.07 2.07; Si -3.54 0.00 2.07; C 2.72 1.57 2.78; C -2.72 1.57 2.78; C 0.00 -3.14 2.78; C 0.00 3.14 2.79; C 2.72 -1.57 2.79; C -2.72 -1.57 2.79; Si 0.00 0.00 4.55; Ir 4.11 2.30 -0.21; Ir 4.11 -2.30 -0.21; Ir 4.07 0.78 -2.43; Ir -1.36 -3.92 -2.43; Ir -2.71 3.14 -2.43; Ir -4.09 0.79 -2.44; Ir 0.01 1.57 -4.65; Ir 1.36 -0.79 -4.65; Ir -1.37 -0.78 -4.65; Si 4.49 -1.64 2.07; Si 4.49 1.64 2.07; Ir -5.44 0.00 -0.22; Ir 5.44 0.00 -0.23; C 0.90 1.56 5.23; C 0.90 -1.56 5.23; C -1.80 0.00 5.23; Si 2.72 1.57 4.63; Si -2.72 1.57 4.63; Si 0.00 -3.14 4.63; Ir -2.73 1.57 -4.63; Ir 0.00 -3.15 -4.63; Ir 2.72 1.57 -4.63; Si 0.00 3.14 4.64; Si 2.72 -1.57 4.64; Si -2.72 -1.57 4.64; C 5.44 0.00 2.60; C -5.44 0.00 2.59; Ir -5.43 -1.56 -2.44; Ir 4.07 -0.77 -4.66; Ir -1.37 3.91 -4.66; Ir -2.70 -3.14 -4.66; Ir 1.36 3.92 -4.66; Ir -4.08 -0.79 -4.66; Ir 2.72 -3.14 -4.66; C 3.63 0.00 5.23; C -1.82 3.14 5.23; C -1.82 -3.15 5.23; Ir 0.00 0.00 -6.84; C -4.53 1.56 5.23; C -4.54 -1.56 5.23; Si 5.44 0.00 4.58; Si -5.44 0.00 4.58; Ir -6.80 0.77 -2.44; Si 0.90 1.56 7.12; Si 0.90 -1.56 7.12; Si -1.81 0.00 7.12; Ir 1.35 2.35 -6.88; Ir 2.72 -0.01 -6.88; Ir -2.72 -0.01 -6.88; Ir 1.36 -2.35 -6.89; Ir -1.37 -2.36 -6.88; Ir -1.36 2.36 -6.89; Si 7.33 0.00 2.07; C 1.81 -0.01 7.74; C -0.90 1.57 7.74; C -0.91 -1.56 7.74; Si 3.63 0.00 7.12; Si -1.82 3.14 7.12; Si -1.82 -3.15 7.12; Ir 8.09 0.00 -0.21; Ir 4.07 2.35 -6.87; Ir -4.08 2.35 -6.87; Ir 0.00 -4.71 -6.87; C 1.80 3.14 7.74; C 1.82 -3.14 7.74; C -3.63 -0.01 7.74; Si -4.53 1.56 7.12; Si -4.54 -1.57 7.12; Ir 5.43 0.00 -6.85; Ir -5.44 0.00 -6.85; C -7.24 0.00 5.23; C 4.52 -1.56 7.74; C 4.54 1.57 7.74; Ir -1.35 0.78 -9.07; Ir -0.01 -1.56 -9.07; Ir 1.35 0.77 -9.07; Ir 0.00 3.14 -9.14; Ir 2.72 -1.57 -9.14; Ir -2.72 -1.57 -9.14; Si 1.82 0.01 9.64; Si -0.92 1.57 9.64; Si -0.90 -1.58 9.64; Ir 4.09 0.78 -9.07; Ir -4.09 0.78 -9.07; Si -7.24 0.00 7.12; C 0.00 0.00 10.27; Si 1.82 3.13 9.64; Si 1.80 -3.14 9.64; Si -3.62 0.01 9.64; C 7.24 -0.01 7.74; C 2.72 1.57 10.15; C -2.72 1.57 10.15; C 0.00 -3.14 10.15; Ir 5.43 -1.56 -9.07; Ir -5.44 -1.56 -9.07; C 0.00 3.14 10.24; C 2.72 -1.57 10.24; C -2.72 -1.57 10.24; Si 4.52 1.57 9.64; Si 4.54 -1.58 9.64; Ir -6.79 0.78 -9.07; Ir 6.79 0.77 -9.07; Ir -0.01 1.58 -11.29; Ir 1.38 -0.78 -11.29; Ir -1.37 -0.80 -11.29; C 5.44 0.00 10.27; C -5.44 0.00 10.27; Ir 2.72 1.57 -11.25; Ir -2.72 1.57 -11.25; Ir 0.00 -3.14 -11.25; Ir 1.35 3.90 -11.29; Ir 2.70 -3.13 -11.29; Ir -4.06 -0.78 -11.29; Ir 4.07 -0.80 -11.29; Ir -1.34 3.93 -11.29; Ir -2.73 -3.13 -11.29; Si 7.25 0.01 9.64"}, "run_times": ["relaxations with the learned potential PET-MAD, which propose the guest's sites, 3 runs (108 to 144 atoms): 93 to 222 s each on 16 vCPUs (AMD EPYC).", "r²SCAN relaxation, 9 runs (108 to 144 atoms): 135 to 538 s each on 8 vCPUs (AMD EPYC, AMD EPYC 9755, Intel Xeon).", "r²SCAN single point, with a search for lower electronic states, in the DFT code, 2 runs (108 atoms): 302 to 564 s each on 16 vCPUs (AMD EPYC).", "PBEsol stresses of the perfect crystal, for its lattice, in the DFT code (1 atoms): 5 s on 16 vCPUs (AMD EPYC).", "PBEsol single point, with a search for lower electronic states, in the DFT code (108 atoms): 183 s on 16 vCPUs (Intel Xeon).", "PBEsol single point, with a search for lower electronic states, in the DFT code, 3 runs (108 to 144 atoms): 19 to 70 s each on one H200.", "RPBE stresses of the perfect crystal, for its lattice, in the DFT code (1 atoms): 5 s on 16 vCPUs (AMD EPYC).", "RPBE single point, with a search for lower electronic states, in the DFT code (108 atoms): 127 s on 16 vCPUs (AMD EPYC).", "RPBE single point, with a search for lower electronic states, in the DFT code, 3 runs (108 to 144 atoms): 21 to 59 s each on one H200.", "r²SCAN single point, with a search for lower electronic states, in the DFT code, 2 runs (144 atoms): 50 to 105 s each on one H200.", "r²SCAN single point, with a search for lower electronic states, in the DFT code, 6 runs (144 to 145 atoms): 48 to 123 s each on one H100.", "PBEsol single point, with a search for lower electronic states, in the DFT code, 3 runs (144 to 145 atoms): 23 to 72 s each on one H100.", "RPBE single point, with a search for lower electronic states, in the DFT code, 3 runs (144 to 145 atoms): 25 to 64 s each on one H100.", "r²SCAN relaxation (144 atoms): 884 s on 16 vCPUs (AMD EPYC).", "r²SCAN relaxation, 4 runs (144 to 145 atoms): 35 to 68 s each on one H100."]}